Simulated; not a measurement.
{"material": "amorphous SiO₂/largely crystalline HfO₂ with an oxide layer of 50% Ce and 50% Te", "family": "dipole layers between amorphous silica and largely crystalline hafnia", "design": {"dopant": "Ce", "codopant": "Te", "share": 50}, "added_cations_1e14_per_cm2": {"Ce": 3.63, "Te": 3.63}, "method": "Learned potentials made this structure. NEP89 quenched the two films, and PET-MAD relaxed them, and then, with every mass set to 25 u, melted the middle of the stack at 5000 K, held it at 3200 K for 4.5 ps, cooled it to 1400 K in 9 ps and then to 100 K, and relaxed it. r²SCAN at 500 eV (PAW, Γ point, dipole correction) then relaxed it for up to 12 steps, towards 0.12 eV/Å. Atoms tagged 0 stayed where the potentials put them, and those tagged 2 moved as one body. The undoped stacks' and crystalline oxides' values were calculated beforehand in the DFT code, with the same PAW files. A threshold shift is the vacuum step of a blank, which is the same stack with a layer of HfO₂, less this stack's.", "check_against_measurements": "This method missed its check: for six elements, differences between mean shifts were 0.32 V off, where 0.25 was allowed and predicting no change gives 0.44. That supports a large change's direction, and not its size. The other quantities are unchecked. No measured shift was compared for Ce. No measured shift was compared for Te.", "limits": "There is no silicon channel, gate metal or fixed charge, and the layer was put at the interface by hand. The potentials have no explicit long-range electrostatics. PET-MAD's energies favour large dipoles more than r²SCAN's do, so it probably exaggerates differences between layers. The slab's free faces can set its gap. The melt's height is fixed by an assumed volume for each oxide, which the added thickness mostly repeats.", "note": "This is one small glass. Its step scatters from glass to glass by 0.6 to 1.2 V, depending on the layer, so only the mean of many is a prediction. A state's shares are as the DFT code divides it among the atoms, and another division would give other shares.", "zero_of_the_shifts": "The blank only adds HfO₂ to HfO₂, which should shift nothing, yet its vacuum step lies 0.26 ± 0.05 V from that of the stack with no layer, for an unknown cause. So the zero of these shifts is unsure by about that much, and those from the blank were mostly more negative than the measured ones.", "threshold_shift_of_all_cells_V": {"mean": -0.607, "standard_error": 0.07, "cells": 121, "mean_from_the_stack_with_no_layer": -0.352}, "r2SCAN": {"vacuum_step_hafnia_less_silica_eV": -0.407, "slab_gap_eV": 1.256, "highest_filled_state_shares": {"O": 0.72, "Si": 0.01, "Hf": 0.02, "Te": 0.2, "Ce": 0.05}, "lowest_empty_state_shares": {"O": 0.03, "Si": 0.0, "Hf": 0.0, "Te": 0.0, "Ce": 0.97}, "threshold_shift_V": -0.932, "largest_force_left_eV_per_angstrom": 0.513, "dopants": {"Ce": {"effective_coordination_number": 4.8, "oxygen_bond_angstrom": 2.173, "share_of_its_oxygens_on_Si": 0.29, "share_of_its_oxygens_on_Hf": 0.52}, "Te": {"effective_coordination_number": 3.39, "oxygen_bond_angstrom": 1.92, "share_of_its_oxygens_on_Si": 0.21, "share_of_its_oxygens_on_Hf": 0.57}}, "Si_O_Si_bridges": 43, "oxygens_on_one_Si": 10, "O_O_bonds": 0}, "structure_from_the_learned_potentials": {"cell_angstrom": [10.5, 10.5, 30.0], "elements": "O Si O O O O Si O O O Si O O O Si O O Si O Si O Si O O O Si O Si Si O Si Si O O O O Si O O O O O Si O O O O O Si Si Si Si O O O O O O O O Si O O Si Si Si O O Si O Si O Hf O O O Hf Hf Hf O O O Hf Hf O O O Hf Hf O O Hf O O O O Hf O O Hf Hf Hf O O O O O O Hf O Hf O O O O O Hf O Hf Hf O Hf O Hf O O O O O O Hf O Hf O O O O O Hf Hf O O O O O O O Te O Ce O O Ce O Ce O Ce O O O Te O O O Te O O Te", "tags": "101011110110010110111010100010111101110000100001001010100100000101101100222222211122122112121111122112221122211121212121212121212211221212111211111111111111111111111111", "positions_angstrom": [[0.584, 0.709, 16.805], [9.276, 6.598, 8.832], [1.388, 10.054, 10.246], [2.996, 5.014, 5.115], [9.23, 0.021, 9.904], [8.292, 8.456, 12.897], [0.766, 5.926, 13.168], [3.784, 7.304, 9.339], [1.563, 6.036, 6.846], [8.796, 6.35, 10.344], [0.033, 0.254, 10.823], [9.256, 2.443, 7.4], [2.486, 1.594, 8.84], [9.594, 10.068, 14.794], [8.118, 1.306, 7.289], [6.695, 10.037, 10.794], [4.376, 4.2, 19.308], [5.619, 5.34, 8.386], [3.672, 0.79, 11.049], [2.779, 0.321, 9.825], [7.208, 4.882, 11.817], [3.418, 9.474, 7.369], [1.748, 4.58, 13.329], [8.483, 7.932, 8.314], [3.144, 2.404, 12.898], [4.455, 5.193, 5.818], [5.246, 6.572, 5.456], [1.819, 4.564, 6.183], [7.219, 1.807, 12.697], [4.248, 5.209, 7.476], [4.225, 1.203, 12.515], [0.552, 3.308, 10.305], [4.437, 2.968, 16.927], [9.711, 4.036, 10.83], [0.328, 7.123, 8.779], [5.514, 6.939, 12.004], [9.001, 9.826, 13.335], [2.0, 3.935, 10.873], [0.644, 3.569, 8.687], [4.739, 2.2, 7.532], [10.146, 8.079, 6.404], [4.772, 8.794, 6.793], [8.801, 5.21, 11.522], [6.522, 4.073, 7.867], [7.016, 1.912, 6.255], [3.622, 9.763, 8.972], [6.17, 6.789, 7.914], [7.897, 1.87, 11.219], [5.922, 2.996, 6.776], [5.887, 7.631, 6.541], [7.698, 0.616, 10.154], [8.675, 8.676, 6.888], [10.202, 10.272, 12.313], [8.685, 10.321, 6.937], [0.478, 1.816, 10.84], [0.257, 4.085, 6.08], [2.465, 3.141, 6.704], [9.692, 5.603, 12.824], [2.119, 8.528, 7.222], [7.323, 1.287, 8.703], [10.026, 3.853, 7.533], [3.101, 0.407, 6.636], [5.366, 3.873, 5.516], [5.653, 5.415, 11.547], [0.922, 7.451, 7.285], [0.68, 6.968, 16.158], [4.241, 4.688, 12.127], [9.201, 5.213, 7.933], [2.834, 3.87, 12.338], [5.361, 5.174, 9.953], [3.167, 1.871, 7.384], [7.318, 8.254, 6.05], [9.733, 2.41, 23.355], [8.378, 9.414, 24.816], [3.127, 5.91, 24.826], [8.378, 5.909, 24.817], [9.746, 5.908, 23.348], [7.076, 4.157, 24.455], [9.746, 9.411, 23.347], [9.825, 6.018, 21.289], [9.302, 3.65, 15.81], [10.049, 9.185, 21.213], [1.831, 7.659, 24.456], [7.083, 7.66, 24.447], [1.384, 3.596, 19.653], [8.319, 0.674, 22.865], [5.928, 2.412, 24.884], [0.733, 5.35, 18.62], [3.003, 8.294, 18.077], [3.07, 4.152, 22.874], [1.931, 6.638, 17.178], [1.823, 0.662, 24.463], [1.941, 5.968, 20.202], [4.573, 9.897, 21.046], [2.759, 1.685, 15.476], [7.646, 0.314, 13.257], [8.279, 5.019, 16.962], [0.676, 2.41, 24.885], [5.598, 4.157, 23.071], [5.878, 3.099, 18.51], [3.036, 4.208, 20.75], [4.494, 5.91, 23.353], [0.35, 4.157, 23.072], [5.938, 5.915, 24.875], [2.302, 8.895, 19.896], [9.537, 2.519, 21.311], [3.082, 7.662, 22.871], [5.597, 0.664, 23.071], [4.481, 2.411, 23.362], [6.258, 1.177, 15.561], [2.95, 0.581, 20.618], [7.836, 7.332, 17.413], [5.939, 9.408, 24.877], [7.249, 3.12, 16.969], [5.608, 7.661, 23.059], [9.58, 1.501, 18.783], [7.076, 0.663, 24.454], [1.536, 3.611, 17.219], [4.493, 9.412, 23.355], [1.026, 1.849, 18.464], [3.119, 2.413, 24.844], [1.059, 7.638, 20.872], [8.32, 4.151, 22.866], [8.505, 4.184, 20.702], [0.686, 5.913, 24.879], [5.802, 1.081, 18.45], [3.127, 9.413, 24.827], [3.802, 2.336, 21.173], [0.35, 0.664, 23.072], [3.068, 0.674, 22.876], [5.464, 6.032, 19.668], [6.553, 5.081, 18.187], [1.825, 4.157, 24.462], [8.37, 2.412, 24.834], [6.271, 7.925, 19.799], [0.36, 7.66, 23.062], [7.275, 5.818, 20.723], [8.333, 7.662, 22.862], [9.436, 0.681, 20.529], [5.897, 9.9, 19.579], [0.008, 7.302, 19.218], [0.686, 9.407, 24.878], [4.335, 5.767, 21.302], [0.361, 8.53, 16.377], [2.809, 9.453, 16.376], [1.414, 6.768, 11.956], [5.637, 2.011, 12.455], [2.928, 3.486, 15.93], [6.28, 8.564, 14.946], [6.173, 8.902, 12.705], [7.028, 3.062, 20.123], [7.156, 5.79, 15.41], [8.381, 7.64, 20.291], [7.798, 2.788, 13.845], [2.468, 6.394, 10.119], [9.34, 4.65, 18.855], [4.604, 0.519, 16.465], [4.797, 9.295, 17.965], [7.843, 9.965, 20.04], [0.899, 6.692, 14.577], [6.289, 7.222, 16.309], [4.181, 6.836, 18.425], [10.142, 5.926, 16.791], [2.915, 1.038, 18.666], [8.204, 2.07, 15.671], [4.447, 10.381, 13.387], [0.986, 0.848, 20.345], [1.056, 10.071, 15.43]]}, "structure_after_r2SCAN": {"cell_angstrom": [10.5, 10.5, 30.0], "elements": "O Si O O O O Si O O O Si O O O Si O O Si O Si O Si O O O Si O Si Si O Si Si O O O O Si O O O O O Si O O O O O Si Si Si Si O O O O O O O O Si O O Si Si Si O O Si O Si O Hf O O O Hf Hf Hf O O O Hf Hf O O O Hf Hf O O Hf O O O O Hf O O Hf Hf Hf O O O O O O Hf O Hf O O O O O Hf O Hf Hf O Hf O Hf O O O O O O Hf O Hf O O O O O Hf Hf O O O O O O O Te O Ce O O Ce O Ce O Ce O O O Te O O O Te O O Te", "tags": "101011110110010110111010100010111101110000100001001010100100000101101100222222211122122112121111122112221122211121212121212121212211221212111211111111111111111111111111", "positions_angstrom": [[0.6, 0.9, 16.958], [9.276, 6.598, 8.832], [1.484, 10.16, 10.431], [2.996, 5.014, 5.115], [9.362, 0.227, 9.914], [8.34, 8.643, 13.088], [0.744, 6.013, 13.347], [3.585, 7.115, 9.122], [1.563, 6.036, 6.846], [8.809, 6.438, 10.364], [0.114, 0.448, 10.911], [9.256, 2.443, 7.4], [2.486, 1.594, 8.84], [9.574, 10.444, 14.875], [8.118, 1.306, 7.289], [6.836, 10.086, 10.77], [4.301, 4.508, 19.504], [5.619, 5.34, 8.386], [3.848, 0.877, 10.961], [2.848, 0.381, 9.84], [7.184, 5.169, 11.921], [3.418, 9.474, 7.369], [1.753, 4.692, 13.334], [8.483, 7.932, 8.314], [3.127, 2.521, 12.748], [4.455, 5.193, 5.818], [5.246, 6.572, 5.456], [1.819, 4.564, 6.183], [7.23, 1.97, 12.704], [4.248, 5.209, 7.476], [4.277, 1.362, 12.45], [0.571, 3.484, 10.317], [4.338, 3.226, 17.143], [9.7, 4.153, 10.871], [0.328, 7.123, 8.779], [5.239, 7.133, 11.73], [8.996, 10.067, 13.441], [1.969, 4.23, 10.853], [0.644, 3.569, 8.687], [4.739, 2.2, 7.532], [10.146, 8.079, 6.404], [4.772, 8.794, 6.793], [8.802, 5.34, 11.575], [6.522, 4.073, 7.867], [7.016, 1.912, 6.255], [3.622, 9.763, 8.972], [6.17, 6.789, 7.914], [7.915, 1.978, 11.221], [5.922, 2.996, 6.776], [5.887, 7.631, 6.541], [7.792, 0.719, 10.16], [8.675, 8.676, 6.888], [10.177, 10.484, 12.38], [8.685, 10.321, 6.937], [0.601, 1.997, 10.912], [0.257, 4.085, 6.08], [2.465, 3.141, 6.704], [9.709, 5.725, 12.872], [2.119, 8.528, 7.222], [7.323, 1.287, 8.703], [10.026, 3.853, 7.533], [3.101, 0.407, 6.636], [5.366, 3.873, 5.516], [5.62, 5.58, 11.512], [0.922, 7.451, 7.285], [0.58, 7.148, 16.335], [4.207, 4.872, 12.126], [9.201, 5.213, 7.933], [2.812, 4.021, 12.285], [5.473, 5.162, 9.957], [3.167, 1.871, 7.384], [7.318, 8.254, 6.05], [9.642, 2.704, 23.557], [8.287, 9.708, 25.018], [3.036, 6.204, 25.028], [8.286, 6.204, 25.019], [9.655, 6.203, 23.551], [6.985, 4.451, 24.657], [9.654, 9.705, 23.549], [9.703, 6.258, 21.489], [9.009, 4.105, 15.76], [9.995, 9.499, 21.438], [1.74, 7.954, 24.658], [6.992, 7.954, 24.649], [1.318, 3.927, 19.723], [8.228, 0.968, 23.067], [5.837, 2.706, 25.086], [0.518, 5.716, 18.915], [2.918, 8.61, 18.27], [2.978, 4.446, 23.076], [1.776, 6.936, 17.441], [1.732, 0.956, 24.665], [1.789, 6.265, 20.494], [4.539, 10.17, 21.18], [2.828, 1.955, 15.482], [7.587, 0.467, 13.28], [8.089, 5.328, 17.083], [0.584, 2.704, 25.087], [5.507, 4.452, 23.273], [5.81, 3.38, 18.706], [2.944, 4.523, 20.929], [4.402, 6.204, 23.555], [0.259, 4.452, 23.274], [5.847, 6.209, 25.077], [2.223, 9.2, 20.098], [9.444, 2.825, 21.49], [2.991, 7.956, 23.073], [5.506, 0.958, 23.273], [4.39, 2.706, 23.564], [6.217, 1.539, 15.662], [2.909, 0.89, 20.806], [7.546, 7.44, 16.921], [5.848, 9.703, 25.079], [7.269, 3.336, 17.257], [5.517, 7.956, 23.261], [9.55, 1.729, 18.944], [6.985, 0.957, 24.656], [1.445, 3.744, 17.229], [4.402, 9.706, 23.557], [0.984, 2.114, 18.605], [3.028, 2.707, 25.046], [1.016, 7.982, 21.119], [8.229, 4.445, 23.069], [8.353, 4.466, 20.921], [0.595, 6.208, 25.082], [5.74, 1.35, 18.604], [3.036, 9.707, 25.029], [3.706, 2.645, 21.353], [0.258, 0.958, 23.274], [2.977, 0.968, 23.078], [5.382, 6.33, 19.865], [6.451, 5.382, 18.398], [1.734, 4.451, 24.664], [8.279, 2.706, 25.036], [6.33, 8.189, 19.756], [0.269, 7.955, 23.264], [7.133, 6.125, 21.006], [8.242, 7.956, 23.064], [9.399, 0.986, 20.716], [5.862, 10.154, 19.719], [-0.122, 7.646, 19.5], [0.594, 9.702, 25.08], [4.233, 6.07, 21.492], [0.26, 8.72, 16.281], [2.723, 9.69, 16.511], [1.395, 7.069, 12.297], [5.658, 2.212, 12.429], [2.898, 3.732, 16.048], [5.895, 8.234, 14.617], [6.222, 9.028, 12.647], [6.885, 3.334, 20.358], [6.51, 5.518, 15.542], [8.299, 7.929, 20.648], [7.813, 2.961, 13.82], [2.719, 7.032, 10.669], [9.151, 4.957, 19.057], [4.536, 0.836, 16.67], [4.702, 9.599, 18.097], [7.755, 10.28, 20.326], [0.87, 6.57, 14.849], [5.851, 7.141, 16.18], [4.052, 7.156, 18.683], [9.969, 6.25, 17.066], [2.866, 1.286, 18.825], [8.094, 2.411, 15.752], [4.512, 10.532, 13.302], [0.955, 1.183, 20.547], [1.032, 10.321, 15.534]]}, "run_times": ["melt and quench of 2 cells with the learned potential PET-MAD, 64 runs (168 atoms): 3,313 to 7,117 s each on 4 vCPUs (AMD EPYC).", "r²SCAN relaxation, 127 runs (168 atoms): 425 to 18,325 s each on 16 vCPUs (AMD EPYC, Intel Xeon).", "HSE06 single point, 4 runs (168 atoms): 764 to 3,109 s each on 16 vCPUs (AMD EPYC, Intel Xeon)."]}